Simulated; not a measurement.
{"formula": "Ca5Bi3O12", "space_group": "P-62m", "property": "surface energy and work function", "of": {"face": "(1 1 -2 0)", "terminations": ["2 O, with 2 Ca at 0.25 Å beneath it as cut", "Ca2O2, with O at 0.45 Å beneath it as cut"]}, "method": {"name": "r²SCAN on a slab", "program": "dft", "known_error": "In our r²SCAN tests, work functions were 0.2 eV too low on average and up to 0.7 (37 faces of 16 crystals), and five elements' mean surface energies within 21% of measurement; compounds' are untested."}, "notes": ["The surface stress is rough: in our test on one face of a metal, it went from 0.8 to 1.9 N/m with the mesh and the thickness.", "The cut breaks 22.8 Ca–O (2.31 to 2.81 Å) bonds per nm², for the two new faces together.", "The slab's two sides differ, so its energy and stress are their means, and any pair of numbers is in the order of the terminations.", "The slab is bare and stoichiometric. A learned potential (PET-OMat) chose its cut and starting positions, from which r²SCAN relaxed it, with its middle held. A reconstruction may have been missed, and no other thickness was tried.", "The values leave out spin–orbit coupling."], "caution": "The crystal's structure or ground state is in some doubt; see the notes after the results.", "values": {"mean_surface_energy_J_per_m2": 1.06, "work_function_eV": [4.77, 3.18], "mean_tensile_surface_stress_averaged_over_directions_N_per_m": -0.6, "outer_atoms_move_out_from_slab_middle_A": [{"O": -0.18}, {"O": -0.18, "Ca": -0.31}]}, "structure": {"cell": {"a": 9.691, "c": 3.401}, "sites": [["Ca", "2c", "1/3", "2/3", 0], ["Ca", "3f", 0.2857, 0, 0], ["Bi", "3g", 0.6618, 0, 0.5], ["O", "3f", 0.5239, 0, 0], ["O", "3f", 0.807, 0, 0], ["O", "6k", 0.1989, 0.4489, 0.5]], "relaxed_in": "r²SCAN", "starting_structure": "a guess, made by putting other elements into another crystal's structure, and relaxing or resizing it with learned potentials", "slab": {"atoms": 60, "thickness_A": 14.5, "surface_cell": {"a": 3.4, "b": 16.79, "gamma": 90.0}}}, "ground_state": {"method": "r²SCAN", "program": "dft", "energy_above_hull_meV_per_atom": 7, "magnetic_order": "none"}, "notes_on_the_results": {"notes": ["The remaining notes are on the crystal's structure and ground state.", "By the formula's charges, its Bi has a partly filled s shell, so in the real crystal those ions may split into two valences and open a gap. In our tests BaBiO₃, SrBiO₃ and BiO₂ were metals with one Bi site, but had gaps in lower forms with two."]}, "run_times": {"this_property": ["The learned potential PET-OMat, first guess at the structure, which DFT may not use (20 atoms): 13 s on 4 vCPUs (AMD EPYC).", "The learned potential PET-OMat, screening and relaxations of candidate slabs, 4 runs: from 59 s (at most 112 atoms, 1 face) to 5.1 min (at most 112 atoms, 8 faces) on 16 vCPUs (AMD EPYC), summing to 11 min.", "r²SCAN relaxation in a fixed cell, 4 runs (cell with vacuum): from 51 s (80 atoms, 16 k-points, 5 steps) to 1.9 min (60 atoms, 33 k-points, 8 steps) on 16 vCPUs (AMD EPYC), summing to 5.3 min.", "r²SCAN single point, 7 runs: from 21 s (20 atoms, 720 k-points) to 2.1 min (80 atoms, 36 k-points, cell with vacuum) on 16 vCPUs (AMD EPYC), summing to 8.6 min.", "Together these used 6.8 vCPU-hours.", "These runs were for 4 cuts of its faces together."]}}